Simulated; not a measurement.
{"title": "Diffusion of Re through ZrSi₂, by Zr vacancies", "series": ["Guests in ZrSi₂, on the Zr site", "Re in silicides, on a metal's site"], "method": "Plane-wave PAW DFT in our DFT code, in a neutral periodic cell of the ideal crystal, of fixed size, at 0 K, with no zero-point energy or spin–orbit coupling. The learned potential PET-MAD-S 1.6 proposed starting structures, and gives none of the values. r²SCAN relaxed them with quicker settings: a 2×2×2 k-mesh, a smearing of 0.2 eV, coarser grids, larger cores for a host's late metals, and plane waves that fade out around 390 eV. r²SCAN's energies are single points at those structures, on a 5×5×5 mesh (interpolated from a coarser one) with that cutoff at 450 eV and a search for lower electronic and magnetic states, and are extrapolated from a smearing of 0.1 eV to none. PBEsol, RPBE and optB86b-vdW gave single points on the coarse mesh, with spin only where r²SCAN has moments and with those structures stretched to each one's own lattice, and take r²SCAN's correction for the mesh.", "search": "The potential found 45 forms and tried 217 paths between them. r²SCAN then made 31 relaxations, screened the saddles that could matter by single points, and made 22 climbing-image elastic bands, from bent starts. No saddle's vibrations were calculated. The search allows one vacancy, within 6.6 Å of the guest, and at most one host atom on a wrong site, so it leaves out clusters of vacancies. This is diffusion through the perfect lattice, while in a real film grain boundaries are often much faster.", "definitions": "The migration barrier is the highest saddle of the lowest path found on which the guest can travel without end, over the defect's lowest form. The pair has to travel as a whole, so the vacancy must also get round the guest, or leave it and come back. A binding energy is positive where the two attract. The activation energies are the highest saddle over the lone guest on its site, with and without the cost of making the vacancy, and hold at low temperature while few guests are paired. But where a vacancy costs less than the binding energy, most guests on these sites are paired in equilibrium, so the one with equilibrium vacancies counts from the pair, and equals the migration barrier. Clusters aren't allowed for. A guest that prefers another sort of site has to pay that difference too. A removed host atom goes to a reservoir at either of two limits. Each is where the host meets that pure element (hexagonal close-packed Zr; diamond-cubic Si) or, if that comes first, where the other element's vacancies cost nothing. Each method has its own limits, which are named as in r²SCAN. These are outer bounds, which ignore antisites, the host's other compounds and any that the guest would form. A relaxation volume is by how much the defect would swell the crystal at a fixed shape (which the bulk modulus also assumes), and directions are on the conventional cell's three axes.", "known_errors": "Against measurements, the main method's activation energies with equilibrium vacancies, taken at a pure element's chemical potential or midway between the two and not at these records' narrower limits, were 51% off on average (2.25 eV, and at worst 101% too high, for Mo in MoSi₂) for 10 cases in TiC, ZrC, NbC, NiAl, MoSi₂, TiSi₂, CoSi₂ and TiN, and 9 were too high. That misses our mark for the values. The other functionals erred alike. The cell's size and the search's limits explain a part. The rest, which wasn't tested, is probably that real samples are off stoichiometry, and diffuse by clusters of defects or along boundaries. So diffusion in a real film may be many decades faster. The barrier wasn't checked apart from the other terms. In tests, a final mesh 1.6 times as dense moved 9 barriers by 0.01 eV on average (0.4% of their size, and 0.03 eV at most), and 21 vacancies' formation energies by 0.03 eV on average (1.4% of their size, and 0.13 eV at most). Cells of twice the size moved 14 barriers by 0.09 eV on average (3.0% of their size, and 0.39 eV at most), and 12 vacancies' formation energies by 0.07 eV on average (2.3% of their size, and 0.29 eV at most). VASP in our DFT code's place moved 7 barriers by 0.01 eV on average (0.3% of their size, and 0.02 eV at most), and 4 vacancies' formation energies by 0.01 eV on average (0.3% of their size, and 0.02 eV at most). The search can miss a lower path or form. Of 53 routes that a test searched again, twice as hard and with other potentials, 4 ended with a saddle or a resting form over 0.1 eV lower, and 2 with one that much higher, by up to 23% of the barrier. Binding energies are less sure in proportion. The denser mesh moved 7 of them by 0.03 eV on average (9% of their size, and 0.06 eV at most), and the larger cells moved 10 by 0.04 eV (10%, and 0.14 eV at most).", "doubts": ["Some of these results are doubtful; see the notes after them."], "host": {"name": "ZrSi₂", "structure": "ZrSi₂ type (C49)", "space_group": "Cmcm (63)", "r²SCAN lattice constants, Å": [3.688, 14.868, 3.666], "r²SCAN bulk modulus, GPa": 133, "supercell": "120 sites, at least 13.93 Å from their images", "formation energy, eV per atom": {"r²SCAN": -0.66, "PBEsol": -0.76, "RPBE": -0.63, "optB86b-vdW": -0.67}, "r²SCAN mean Bader charges, e": {"Zr": 1.44, "Si": -0.72}, "r²SCAN chemical potentials, in eV from the pure elements'": {"Zr-rich (where Si vacancies cost nothing)": {"Zr": -0.4, "Si": -0.79}, "Si-rich": {"Zr": -1.99, "Si": 0.0}}}, "values": {"migration barrier, eV": {"r²SCAN": 4.01, "PBEsol": 4.26, "RPBE": 3.83, "optB86b-vdW": 4.04}, "vacancy's formation energy, eV": {"against pure Zr": {"r²SCAN": 3.59, "PBEsol": 3.58, "RPBE": 3.28, "optB86b-vdW": 3.44}, "Zr-rich (where Si vacancies cost nothing)": {"r²SCAN": 3.19, "PBEsol": 3.58, "RPBE": 3.05, "optB86b-vdW": 3.44}, "Si-rich": {"r²SCAN": 1.61, "PBEsol": 1.3, "RPBE": 1.39, "optB86b-vdW": 1.43}}, "activation energy with equilibrium vacancies, eV": {"Zr-rich (where Si vacancies cost nothing)": {"r²SCAN": 6.78, "PBEsol": 7.43, "RPBE": 6.5, "optB86b-vdW": 7.09}, "Si-rich": {"r²SCAN": 5.2, "PBEsol": 5.16, "RPBE": 4.84, "optB86b-vdW": 5.08}}, "binding energy of the lowest pair, eV": {"r²SCAN": 0.41, "PBEsol": 0.4, "RPBE": 0.38, "optB86b-vdW": 0.38}, "activation energy at a fixed concentration of vacancies, eV": {"r²SCAN": 3.59, "PBEsol": 3.86, "RPBE": 3.45, "optB86b-vdW": 3.65}, "r²SCAN binding energy of a pair 6.34 Å apart, partly with the quicker settings, eV": -0.19, "the path's highest hop that moves the guest": {"in which": "the guest moves 2.77 Å", "its top over the lowest pair, eV": {"r²SCAN": 3.48, "PBEsol": 3.7, "RPBE": 3.27, "optB86b-vdW": 3.49}}, "directions": "That barrier is for travel along [1 0 0] or any equivalent. A vacancy that goes further than 6.6 Å from the guest wasn't tried, and might open more directions at that barrier.", "migration barrier within the (0 1 0) plane or any equivalent (an upper bound), eV": {"r²SCAN": 4.32, "PBEsol": 4.63, "RPBE": 4.12, "optB86b-vdW": 4.34}, "agreement": "r²SCAN, PBEsol, RPBE and optB86b-vdW put the migration barrier from 3.83 to 4.26 eV, a spread of 11% of r²SCAN's value."}, "rates": {"about": "Each is log₁₀ of a rate in s⁻¹, as ν exp(−E/kT) with that functional's energy. ν is 3.7 THz, the frequency in a sine-shaped well of the limiting hop's r²SCAN height, length and mass. That leaves out the entropy and the number of equivalent hops, which can add two or more decades, and an error of 0.1 eV is 0.75 decades at 400 °C.", "one pair's passages over the highest saddle": {"100 °C": {"r²SCAN": -41.5, "PBEsol": -44.9, "RPBE": -39.2, "optB86b-vdW": -41.9}, "400 °C": {"r²SCAN": -17.4, "PBEsol": -19.3, "RPBE": -16.1, "optB86b-vdW": -17.6}, "800 °C": {"r²SCAN": -6.2, "PBEsol": -7.4, "RPBE": -5.4, "optB86b-vdW": -6.4}}}, "the lowest form, in r²SCAN": {"form": "The guest is on a site of Zr, 0.34 Å from its centre. Empty site: Zr (3.7 Å from the guest).", "guest's nearest atoms' distances, Å": {"Si": [2.55, 2.57, 2.58, 2.58, 2.58, 2.6, 2.73, 2.73, 3.16, 3.16]}, "guest's Bader charge, e": -0.42, "guest's Bader volume, Å³": 18.9, "guest's moment, μB": 0.0, "relaxation volume, Å³": -17.9, "atoms around the guest (x y z from it, Å)": "Si 0.00 -1.75 1.84; Si -1.82 -1.82 -0.02; Si 1.83 -1.82 -0.02; Si -1.59 0.95 1.81; Si 1.59 0.95 1.81; Si 0.00 -1.83 -1.84; Si 1.74 1.09 -1.79; Si -1.74 1.09 -1.79; Si -1.80 2.60 0.02; Si 1.80 2.60 0.02"}, "the highest saddle, in r²SCAN": {"on a hop in which": "an atom of Zr moves 3.69 Å", "guest's nearest atoms' distances, Å": {"Si": [2.33, 2.37, 2.43, 2.6, 2.66, 2.74, 2.74, 2.84]}, "guest's Bader charge, e": -0.91, "guest's Bader volume, Å³": 19.4, "guest's moment, μB": 0.0, "relaxation volume, Å³": -0.1, "atoms around the guest (x y z from it, Å)": "Si 1.78 0.57 1.39; Si -0.53 -1.39 -1.85; Si -2.01 0.45 1.29; Si -0.23 -2.25 1.29; Si 1.62 2.04 -0.54; Si 1.50 -2.22 -0.56; Si 1.44 0.42 -2.30; Si -1.97 1.97 -0.57; Zr -0.19 2.88 1.28; Si -1.97 0.49 -2.44; Zr -0.17 -0.22 3.18"}, "path": {"about": "Energies here are r²SCAN's with the quicker settings, over form A, which is the lowest with the final ones. These hops can be repeated without end, and each round advances the guest by 1.84 Å along [1 0 0] on average.", "forms": {"A": {"energy, eV": 0.0, "form": "The guest is on a site of Zr, 0.34 Å from its centre. Empty site: Zr (3.7 Å from the guest)."}, "B": {"energy, eV": 0.43, "form": "The guest is on a site of Zr, 0.36 Å from its centre. Empty site: Zr (4.7 Å from the guest)."}, "C": {"energy, eV": 1.29, "form": "The guest lies off the sites, 1.98 Å from the nearest. Empty sites: Zr (2.9 Å from the guest), Zr (2.9 Å from the guest)."}}, "hops": [{"from": "B", "to": "B", "in which": "an atom of Zr moves 3.69 Å", "top, eV": 3.98}, {"from": "B", "to": "C", "in which": "the guest moves 2.77 Å", "top, eV": 3.46}, {"from": "C", "to": "B", "in which": "the guest moves 2.56 Å", "top, eV": 2.73}]}, "notes_on_the_results": {"doubts": ["A host atom's hop limits the path, and atoms can take wrong sites well under its top. Cycles with two host atoms on wrong sites weren't tried, so the barrier is an upper bound."]}, "run_times": ["r²SCAN relaxation of the perfect supercell, in our DFT code (120 atoms): 83 s on 16 vCPUs (AMD EPYC).", "r²SCAN single points at the full cutoff, on the fine mesh with a search for lower electronic states, and on the coarse mesh, in our DFT code, 10 runs (119 to 120 atoms): 28 to 39 s each on one H100.", "single points in PBEsol, RPBE, optB86b-vdW, in our DFT code, 4 runs (119 to 120 atoms): 11 to 38 s each on one H100.", "relaxations of a reference crystal or molecule in each functional, in our DFT code, 8 runs (2 to 8 atoms): 6 to 79 s each on 8 vCPUs (AMD EPYC).", "a search for forms and paths with the learned potential PET-MAD-S 1.6, which only proposes structures (119 atoms): 3,753 s on 8 vCPUs (AMD EPYC).", "a stretch of the search for the lowest path, which is many r²SCAN relaxations and elastic bands, in our DFT code (119 atoms): 686 s on one H100.", "a search for single sites' forms with the learned potential PET-MAD-S 1.6, which only proposes structures, 2 runs (119 to 120 atoms): 113 to 249 s each on 4 vCPUs (AMD EPYC, Intel Xeon).", "r²SCAN relaxations of one site, in our DFT code, 2 runs (119 to 120 atoms): 213 to 412 s each on 8 vCPUs (AMD EPYC, AMD EPYC 9755)."]}